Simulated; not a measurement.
{"film": "amorphous In–Ga–Zn oxide (In:Ga:Zn = 4:2:3)", "defect": "a proton", "series": "Protons in whole cells of amorphous In–Ga–Zn oxides, from film to film", "method": "Plane-wave PAW DFT in our DFT code, at the one k-point (¼, ¼, ¼) and at the film's own fixed lattice. r²SCAN found the structures, with the middle of a smooth cutoff at 330 eV in the searches and then at 540 eV. HSE06, DD-PBE0 and HISS are single points at those structures, at 510 eV. DD-PBE0 has 1/ε∞ = 0.267 of exact exchange, by the film's calculated ε∞, and HISS is a double range-separated hybrid. An even number of electrons was relaxed without spin, and then tested for a lower magnetic state in r²SCAN, but not in the hybrids. \"HSE06, relaxed\" has each structure converged again in HSE06. The search alone was at the k-point (½, ½, ½). A site is named by the metals about its O in the perfect film. The proton was relaxed from three starts on every O, and from more on the lower ones, with no anneal of the film. The hydride was relaxed in holes throughout the cell, and again about the lowest. A minimum or a hop wasn't kept if its atoms that move over 0.5 Å are 20 or more, and form a chain across the cell, and so join their own images. A glass can relax for good when it's disturbed. So at low or limiting minima the defect was undone and the film relaxed, and any gain of over 0.05 eV was added back there, and at each minimum that is nearer to that film than to the first. That test can miss a gain, so a low site may still owe some of its depth to one. It can also find a gain that a form hadn't taken, which puts that form too high. At −1, H was also searched throughout the cell as a hydroxyl beside two electrons that metals trap, mostly by drawing two metals together as the O between them made way. That search was at (¼, ¼, ¼), and passed over any form whose undoing left the glass itself lower. Each such form has its own correction for images. It had no hops, so how fast it arises is unknown. The table's energies are r²SCAN single points at 540 eV on the search's structures. An O's lowest minimum may also be one that the search for hops came upon, and the low sites were searched hardest. The cell's lowest were relaxed again at 540 eV. A linear fit of ours, of the hybrids' energies to interatomic distances, then picked any further minima of charge +1 that a hybrid might put under the lowest, and up to three of those were converged too. One was passed over if it lay in another relaxed film, or if its own or a neighbour's undoing showed a gain in r²SCAN, or by that fit one of over half its depth in a hybrid. No value is the fit's. A formation energy has the Fermi level at the same method's conduction edge, with the atoms at rest, counts O from ½O₂ and H from ½H₂, and has Kumagai and Oba's correction for a charge's images, as the mean over the cell's converged structures at that charge. The level is the Fermi level at which the lowest forms that were found at the two charges tie, wherever they lie in the cell. It's counted from that edge, so one in the gap is negative. Lengths, charges and harmonic wavenumbers are r²SCAN's. In, Ga and Zn count as bonded to O within 2.65, 2.35 and 2.5 Å, and to H within 2.45, 2.2 and 2.25. A bond to O is broken or made if it passes that by 0.15 Å on both sides.", "film's_making": "The film is modelled by 6 cubic, periodic and stoichiometric cells of 168 atoms, with no surface and no hydrogen of their own. A learned potential cooled each from a melt, at 10 K/ps from 1,900 to 700 K, at no pressure. 2 more of this film's cells were dropped for beginning to crystallise. r²SCAN relaxed the cells to zero pressure, though a cube keeps a shear stress of about 1 GPa, and aged them: it put a vacancy (neutral, and +2) or a proton at each O, or a hydride beside each metal atom, relaxed, undid that and relaxed again, and kept any form that was over 0.04 eV lower with no O–O or metal–metal bond. A wider search can still find lower ones. A sputtered or ALD film isn't made so, and its structure may differ.", "known_errors": "In six cells of different compositions, r²SCAN's search for the proton went on with more starts at every O and about 70% more hops, which lowered the lowest site in one, by 0.06 eV. An anneal by a learned potential, of 32 ps at up to 900 K, then led to a deeper site in two, by 0.12 and 0.18 eV (9 and 15% of the long-range barrier), or in all six, by up to 0.5, if changes that span the cell count. None of those cells was of lowered density. Some of a site's depth in a hybrid may be a gain of the film's that r²SCAN lacks. The remaining tests were of defects at single sites in such films. Forms in five compositions were relaxed again in cells eight times as large, in r²SCAN at the lower cutoff and with no new search. Some bare vacancies then gave their electrons to the band, and fell by 0.4 to 1.5 eV (30% of r²SCAN's gap or more), so the small cell can hold forms that a film wouldn't. They were all three neutral ones whose filled level lay within 0.3 eV of the conduction edge, three of 13 from there to 0.7, and seven of nine at +1 within 0.6, but none of 13 deeper forms. With electrons kept at the defect, 39 levels moved by 0.05 eV (root mean square; 4% of that gap), and 81 formation energies by 0.06, but 20 others, in which more than five atoms move over 0.5 Å, by 0.18 (15%). At the same structures, 16 r²SCAN levels differed in VASP by 0.04 eV, and 40 formation energies by 0.07 (root mean squares; 3 and 5% of the gap). From each method's conduction edge, 29 levels lay on average 0.57 eV higher in r²SCAN than in the RPA with G₀W₀'s edge, and 0.40 higher in HSE06 (19 and 14% of G₀W₀'s gap). DD-PBE0's and HISS's differed from the RPA's by 2 and 5% of it (root mean squares), though their gaps are 17% wider. Those tests were made before the hydroxyl was searched at −1. With about twice the starts its energy stayed within 0.05 eV at 17 of 24 sites, fell at six, by up to 0.3 eV (about 25% of r²SCAN's gap), and rose at one, by 0.4. A site then also starts from the whole cell's other minima, which lowered about one in eight, by a median of 0.3 eV and up to 1.2. Others may be missed by as much. In cells eight times as large, 20 forms with two electrons trapped beside one H were relaxed again too. Five of the nine whose filled level lay over r²SCAN's conduction edge or within 0.3 eV of it gave them to the band, but none of 11 deeper ones. With their electrons kept, their levels moved by 0.05 eV (root mean square; 3% of r²SCAN's gap). With the hydroxyl, 13 r²SCAN levels differed in VASP by 0.02 eV (2% of the gap), and 11 lay on average 0.57 eV over the RPA's, HSE06's 0.36 over, DD-PBE0's 0.04 under and HISS's 0.06 over (19, 12, 1 and 2% of G₀W₀'s gap). The correction for images puts its whole charge at the H, which by a model of two point charges lowers its level by about 0.02 eV.", "lab_check": "We found no measured thermodynamic level or formation energy of this defect in an amorphous film, so those and their trends with composition are unchecked. r²SCAN and HSE06 make H a shallow donor in crystalline ZnO, In₂O₃ and β-Ga₂O₃, as H or muonium is observed to be, while DD-PBE0 and HISS put its (+1/−1) level 0.3 eV under β-Ga₂O₃'s conduction edge. In dense amorphous InGaZnO₄ each method makes the lowest H⁺ stabler than the lowest H⁻ up to the conduction edge, in all eight cells, and in HSE06 no neutral atom was stable at any of 58 sites, as measured carriers and muons imply. A hydroxyl beside two trapped electrons, which was searched after that check, is stabler than the cell's lowest H⁺ at the edge in one of them in DD-PBE0 and HISS, and in none in r²SCAN or HSE06. With no bar set, H⁻'s filled level there (at the 50 or so sites where it stood out from the valence band) was on average 27% shallower in HSE06 than a measured state that grows with H but may be OH's, and 3 to 6% deeper in HISS and DD-PBE0. Five of hydrogen's harmonic wavenumbers in crystalline ZnO and In₂O₃ were 5.3% from measured ones in r²SCAN (root mean square, with the stretches' anharmonicity taken out), which just misses our bar of 5%. HSE06's gap of amorphous InGaZnO₄ is 21% under measured ones, and DD-PBE0's and HISS's are 8 to 9% over.", "cell": {"name": "cell 4", "atoms": "In32 Ga16 Zn24 O96", "side_Å": 12.96, "film's_density_g/cm³": 6.04, "defects_per_cm³": "5e+20"}, "table_in_r²SCAN": {"columns": "the O and its metals; and at its lowest minimum, H's distances to that O and to the next in Å, the furthest move of an atom of the film in Å, and the energy. Energies are in eV, over the table's lowest.", "rows": ["72 In2GaZn 0.977 2.03 1.5 1.17", "73 In2Ga2 1.006 1.69 0.4 1.48", "74 InZn3 0.970 2.37 0.9 0.34", "75 In2Zn 1.110 1.33 0.8 0.80", "76 In2Ga2 0.986 2.10 0.5 1.76", "77 In2Zn2 0.974 2.15 0.8 1.24", "78 InGaZn 0.984 1.67 1.4 0.69", "79 In3 0.988 1.91 0.8 0.99", "80 In3Zn 0.981 1.87 0.9 0.98", "81 InGaZn2 0.972 2.44 0.9 2.04", "82 InGaZn2 1.051 1.52 1.2 1.48", "83 In3Ga 0.980 1.84 0.6 0.78", "84 GaZn3 0.985 2.04 0.9 1.37", "85 InGaZn 0.976 1.99 1.2 1.00", "86 In2Zn2 0.970 2.20 1.1 0.85", "87 In2Zn 1.036 1.50 0.6 0.01", "88 In2Ga2 0.992 1.79 0.7 1.33", "89 In2Ga2 1.046 1.47 1.2 0.91", "90 In2Zn2 0.973 2.33 2.0 1.39", "91 In3 0.971 2.38 0.6 1.04", "92 In3Zn 0.971 2.50 0.6 0.96", "93 In3Ga 0.974 2.20 0.5 1.67", "94 InGa2 0.967 2.62 1.7 0.41", "95 In2GaZn 1.001 1.61 0.9 1.19", "96 In2GaZn 0.998 1.66 0.5 2.10", "97 In2Ga 1.011 1.74 0.3 1.06", "98 InZn3 1.004 1.70 1.3 1.22", "99 GaZn2 0.974 2.10 0.5 0.94", "100 In2Zn2 1.011 1.52 0.3 1.01", "101 In2Zn2 0.972 2.22 0.4 1.45", "102 In2Ga 0.992 1.78 0.5 1.44", "103 In2GaZn 0.989 1.63 1.0 1.16", "104 InZn3 0.979 2.06 0.6 0.82", "105 InZn2 0.987 1.83 0.7 0.86", "106 InGa2Zn 1.020 1.54 0.7 0.80", "107 In2Ga 0.994 1.83 0.4 1.61", "108 InGaZn2 1.011 1.68 0.7 1.11", "109 In3Zn 0.983 1.94 0.6 1.40", "110 In2Zn2 0.993 1.86 0.6 0.91", "111 In3Zn 0.987 1.86 0.6 0.91", "112 In3Ga 0.990 1.71 0.2 1.78", "113 In2Zn2 0.985 1.85 1.0 1.21", "114 In4 0.998 1.77 0.8 1.36", "115 In4 0.993 1.78 0.9 1.10", "116 InGaZn 1.005 1.62 1.0 0.88", "117 InZn2 0.969 2.22 0.3 0.67", "118 In2Zn2 0.977 2.22 0.7 1.88", "119 In3Zn 0.977 2.10 0.7 1.13", "120 InGa2 1.038 1.48 0.7 1.10", "121 In4 1.031 1.48 0.5 1.39", "122 In2Zn2 1.044 1.41 0.4 1.55", "123 InGaZn 0.976 2.42 0.4 0.93", "124 InGa 1.012 1.63 0.4 0.00", "125 Ga2Zn 0.975 2.36 0.5 1.58", "126 In4 1.011 1.66 0.5 1.65", "127 In3Zn 1.004 1.66 0.5 1.12", "128 InGaZn2 0.995 1.84 0.9 1.25", "129 In2Ga 0.982 2.00 0.2 1.39", "130 Ga3 0.987 2.09 0.3 1.78", "131 In2Zn2 0.971 2.33 0.8 0.91", "132 In3Zn 0.983 1.75 0.4 0.97", "133 In2Zn2 1.034 1.51 1.5 1.10", "134 InGa2 0.983 2.06 0.4 1.60", "135 In3 0.965 2.76 0.3 0.88", "136 InGaZn 0.968 2.44 0.1 1.16", "137 InGaZn2 0.981 2.11 0.7 1.94", "138 InGaZn 0.973 2.70 0.4 0.99", "139 In2Ga 0.998 1.76 0.8 1.25", "140 In3Ga 1.032 1.56 1.1 1.51", "142 In2Ga2 1.017 1.53 0.7 0.96", "143 In3Zn 0.985 1.88 0.4 1.06", "144 Ga3 0.996 1.87 0.3 1.42", "145 In2Ga 0.973 2.36 0.3 1.75", "146 In2Ga 0.996 1.78 0.4 0.87", "147 In3Zn 0.974 2.18 0.6 1.79", "148 In2Zn 0.981 2.02 0.4 0.70", "149 InGaZn 1.054 1.40 0.8 0.85", "150 InZn3 1.001 1.68 0.6 1.39", "151 In3Zn 0.999 1.65 1.3 0.94", "152 InGa 1.009 1.63 0.7 0.70", "153 In2Zn2 0.973 2.05 0.4 0.79", "154 InGa2 0.975 2.70 0.4 1.36", "155 In2Zn2 1.002 1.70 0.7 1.31", "156 GaZn3 0.967 2.53 0.8 0.68", "157 InGaZn 1.025 1.54 1.2 0.86", "158 InGa2 0.968 2.31 0.2 1.15", "159 In2GaZn 1.000 1.64 0.6 1.41", "160 In2Zn2 0.981 2.03 0.5 1.22", "161 InZn3 0.985 1.85 1.3 1.51", "162 InGaZn 0.967 2.35 0.9 1.17", "163 In2Ga 0.988 1.94 0.8 1.16", "164 In2Zn2 0.965 2.59 1.4 1.15", "165 In3Zn 1.017 1.54 1.5 0.94", "166 In2GaZn 0.989 1.79 1.8 0.73", "167 InGaZn 0.974 2.55 0.4 0.86"], "mean_eV": 1.15, "standard_deviation_eV": 0.39, "mean_by_metals_eV": {"In2Zn": "0.50 at 3 sites", "InGaZn": "0.94 at 10 sites", "In3": "0.97 at 3 sites", "InZn3": "1.06 at 5 sites", "In3Zn": "1.11 at 11 sites", "InGa2": "1.12 at 5 sites", "In2Zn2": "1.20 at 15 sites", "In2Ga2": "1.29 at 5 sites", "In2GaZn": "1.29 at 6 sites", "In2Ga": "1.32 at 8 sites", "In4": "1.37 at 4 sites", "In3Ga": "1.43 at 4 sites", "InGaZn2": "1.57 at 5 sites"}}, "O_on_which_no_minimum_was_kept": {"In2GaZn": 1}, "cell's_gap_eV": {"r²SCAN": 1.03, "HSE06": 2.09, "DD-PBE0": 2.94, "HISS": 3.02, "HSE06, relaxed": 2.14}, "lowest_at_charge_+1": [{"site": "O 124 (InGa)", "its_metals_in_the_perfect_film_(and_how_many_O_each_has)": "Ga at 1.79 Å (5 O), In at 2.01 Å (5 O)", "hydrogen_is": "a hydroxyl", "hydrogen": [{"nearest_O_Å": 1.012, "next_O_Å": 1.63, "between_those_O_Å": 2.63, "nearest_O's_metals": "Ga at 1.88 Å (5 O), In at 2.12 Å (5 O)", "Bader_charge_e": 0.62}], "H's_wavenumbers_cm⁻¹": [2780, 1320, 924], "film's_change": {"furthest_move": "Zn by 0.44 Å", "bonds_broken": "1 Zn–O"}, "atoms_within_3.5_Å_xyz": "H 0.00 0.00 0.00; O 0.93 -0.18 0.34; O -1.48 0.06 -0.68; Ga 2.21 0.63 -0.78; Zn -1.72 -1.81 -0.37; In 0.69 -0.85 2.34; In -0.72 0.28 -2.58; O -1.38 -0.52 2.28; O 1.44 0.54 -2.53; O 1.70 2.43 -0.15; O -0.68 2.43 -1.82; In -1.52 1.53 2.30; O -0.40 -3.07 -0.91; O -1.63 2.75 0.67; O 0.62 1.25 2.99; Ga 0.01 3.32 -0.10", "formation_energy_eV": {"r²SCAN": -1.6, "HSE06": -1.49, "DD-PBE0": -1.13, "HISS": -1.22, "HSE06, relaxed": -1.45}}, {"site": "O 87 (In2Zn)", "its_metals_in_the_perfect_film_(and_how_many_O_each_has)": "Zn at 1.90 Å (4 O), In at 2.04 Å (6 O), In at 2.17 Å (6 O)", "hydrogen_is": "a hydroxyl", "hydrogen": [{"nearest_O_Å": 1.035, "next_O_Å": 1.5, "between_those_O_Å": 2.52, "nearest_O's_metals": "Zn at 1.94 Å (3 O), In at 2.09 Å (6 O)", "Bader_charge_e": 0.63}], "H's_wavenumbers_cm⁻¹": [2416, 1327, 1093], "film's_change": {"furthest_move": "Zn by 0.63 Å", "move_over_0.5_Å": "1 Zn and 1 O", "bonds_broken": "1 In–O and 1 Zn–O"}, "atoms_within_3.5_Å_xyz": "H 0.00 0.00 0.00; O -0.90 -0.08 -0.50; O 1.41 -0.05 0.51; Zn -1.26 -1.97 -0.23; In -0.22 0.36 -2.42; O -0.89 -0.41 2.48; Ga 2.65 0.68 -0.58; In 1.21 -0.73 2.42; O -0.25 2.46 -1.67; O 1.92 0.63 -2.37; O -1.15 2.79 0.80; In -1.02 1.63 2.47; O 0.10 -3.12 -0.79; O 2.19 2.54 -0.01; Ga 0.50 3.38 0.08; In -2.31 2.39 -0.92", "formation_energy_eV": {"r²SCAN": -1.59, "HSE06": -1.51, "DD-PBE0": -1.16, "HISS": -1.3, "HSE06, relaxed": -1.48}}], "lowest_H⁻_at_charge_−1,_from_177_starts": [{"hydrogen_is": "H on metal", "hydrogen": [{"nearest_O_Å": 2.534, "its_metals": "Ga at 1.62 Å (4 O), Zn at 1.81 Å (4 O)", "Bader_charge_e": -0.48}], "H's_wavenumbers_cm⁻¹": [1803, 836, 718], "film's_change": {"furthest_move": "O by 0.43 Å"}, "atoms_within_3.5_Å_xyz": "H 0.00 0.00 0.00; Ga -0.06 0.95 1.31; Zn -0.83 -0.49 -1.53; O 0.86 0.05 -2.38; O -0.19 -0.85 2.38; In -0.11 -2.34 0.99; O 0.52 2.50 0.25; O -2.56 -0.43 -0.56; O -0.42 -2.44 -1.03; O 2.03 -2.07 -0.04; O 1.58 1.10 2.22; O -1.74 1.64 1.71; Zn 1.15 2.11 -1.73; In 2.74 -0.47 -1.26; O 2.78 1.49 -0.78; Ga -3.16 0.98 0.68; Ga 2.63 2.05 0.96", "formation_energy_eV": {"r²SCAN": 0.74, "HSE06": 0.61, "DD-PBE0": 0.24, "HISS": 0.25, "HSE06, relaxed": 0.58}}, {"hydrogen_is": "H on metal", "hydrogen": [{"nearest_O_Å": 2.649, "its_metals": "In at 1.82 Å (4 O)", "Bader_charge_e": -0.45}], "H's_wavenumbers_cm⁻¹": [1449, 726, 607], "film's_change": {"furthest_move": "O by 2.32 Å", "move_over_0.5_Å": "1 O", "bonds_broken": "1 In–O and 1 Zn–O", "bonds_made": "2 In–O and 1 Zn–O"}, "atoms_within_3.5_Å_xyz": "H 0.00 0.00 0.00; In -0.74 1.63 0.34; Ga -0.36 -1.95 1.22; O -1.98 -1.09 1.38; Ga 2.48 -0.72 0.66; O 2.36 1.11 0.63; Zn 1.02 -0.64 -2.51; O 1.33 -1.55 1.91; O 2.33 -1.17 -1.10; O 0.03 -2.83 -0.32; O 0.26 2.54 -1.35; O -0.96 1.48 2.39; Zn 2.08 1.77 -1.18; O -0.76 0.07 -2.94; O -2.67 1.50 -0.44", "formation_energy_eV": {"r²SCAN": 0.86, "HSE06": 0.71, "DD-PBE0": 0.33, "HISS": 0.32, "HSE06, relaxed": 0.68}}], "level_(+1/−1)_with_H⁻_alone_at_−1,_from_the_conduction_edge_eV": {"r²SCAN": 1.17, "HSE06": 1.06, "DD-PBE0": 0.7, "HISS": 0.77, "HSE06, relaxed": 1.03}, "methods_agree_on_its_sign": true, "lowest_hydroxyls_beside_two_trapped_electrons_at_charge_−1,_from_400_starts": [{"hydrogen_is": "a hydroxyl", "hydrogen": [{"nearest_O_Å": 0.975, "next_O_Å": 1.93, "between_those_O_Å": 2.91, "nearest_O's_metals": "In at 2.19 Å (6 O), In at 2.19 Å (4 O)", "Bader_charge_e": 0.57}], "trapped_electrons": {"of_the_highest_filled_level": "In with 4 O has 19% (and gains 0.62 e), Zn with 3 O has 19% (and gains 0.44 e)", "closest_of_those_metals": "In–Zn at 2.63 Å, against 3.29 in the perfect film"}, "H's_wavenumbers_cm⁻¹": [3520, 1012, 759], "film's_change": {"furthest_move": "O by 2.45 Å", "move_over_0.5_Å": "4 O and 2 Zn", "bonds_broken": "1 In–O and 4 Zn–O", "bonds_made": "2 In–O, 1 Ga–O and 1 Zn–O"}, "atoms_within_3.5_Å_xyz": "H 0.00 0.00 0.00; O -0.61 0.22 -0.73; O 1.20 -0.40 1.46; In -2.43 -0.34 0.33; In 2.36 0.92 0.30; Zn 0.56 -2.36 1.06; O -1.25 -1.69 1.66; Zn -0.39 -0.07 2.66; In -0.21 -1.02 -2.49; O -1.74 1.01 1.81; O 0.22 -2.57 -0.95; O 1.31 2.38 -0.72; Ga -0.20 2.33 -1.77; O 0.19 1.09 -3.07", "formation_energy_eV": {"r²SCAN": 0.45, "HSE06": 0.2, "DD-PBE0": -0.17, "HISS": -0.09, "HSE06, relaxed": 0.02}, "notes": ["Converging it again in HSE06 moved an atom by 0.7 Å, to another structure, whose energy is the one given.", "The film doesn't go back once this form is undone, but in r²SCAN stays 1.16 eV over where it began, which could hide a gain of its own."]}, {"hydrogen_is": "a hydroxyl", "hydrogen": [{"nearest_O_Å": 0.972, "next_O_Å": 2.1, "between_those_O_Å": 2.56, "nearest_O's_metals": "Zn at 2.04 Å (4 O), Zn at 2.14 Å (4 O), In at 2.17 Å (5 O)", "Bader_charge_e": 0.6}], "trapped_electrons": {"of_the_highest_filled_level": "In with 3 O has 26% (and gains 0.83 e), Zn with 4 O has 14% (and gains 0.21 e)", "closest_of_those_metals": "In–Zn at 2.67 Å, against 3.33 in the perfect film"}, "H's_wavenumbers_cm⁻¹": [3630, 870, 755], "film's_change": {"furthest_move": "O by 1.11 Å", "move_over_0.5_Å": "2 O", "bonds_broken": "2 In–O", "bonds_made": "1 In–O"}, "atoms_within_3.5_Å_xyz": "H 0.00 0.00 0.00; O -0.13 0.94 -0.19; O 1.96 -0.50 -0.56; O -1.66 -1.77 0.11; Zn -0.60 0.94 -2.28; In 1.89 1.76 -0.08; Zn -2.05 1.58 0.08; O -2.18 0.55 1.88; Ga 1.56 -1.47 -2.01; O -2.46 0.49 -1.67; Ga -1.99 -1.31 1.87; O 0.48 -0.48 -3.09; O -0.33 -1.74 2.63; Zn 3.23 -0.88 0.69", "formation_energy_eV": {"r²SCAN": 0.72, "HSE06": 0.55, "DD-PBE0": 0.19, "HISS": 0.32, "HSE06, relaxed": 0.5}, "notes": ["Here, in r²SCAN, the highest filled level lies over the conduction edge or within 0.3 eV of it, so in a larger cell the band may take its electrons."]}], "that_level_with_the_lower_of_H⁻_and_a_hydroxyl_beside_two_trapped_electrons_eV": {"r²SCAN": 1.03, "HSE06": 0.85, "DD-PBE0": 0.49, "HISS": 0.61, "HSE06, relaxed": 0.75}, "methods_agree_on_that_one's_sign": true, "notes": ["The defect was undone at 57 minima of charge +1, and the film gained under 0.05 eV at each."], "run_times": ["rough r²SCAN relaxations of a search, in our DFT code, 55 runs (168 to 169 atoms): 78 to 686 s each on 8 vCPUs (AMD EPYC, Intel Xeon).", "r²SCAN single points at the search's sites, with the search for lower states, in our DFT code, 4 runs (169 atoms): 86 to 127 s each on one H200.", "rough r²SCAN relaxations of a search, in our DFT code, 23 runs (169 atoms): 16 to 63 s each on one H200.", "r²SCAN relaxation and single point, in our DFT code, 6 runs (168 to 169 atoms): 13 to 20 s each on one H200.", "single points in HSE06, DD-PBE0, HISS, with the search for lower states, in our DFT code, 17 runs (168 to 169 atoms): 37 to 73 s each on one H200.", "HSE06 relaxation and single point, in our DFT code, 6 runs (168 to 169 atoms): 23 to 33 s each on one H200.", "single points in r²SCAN, HSE06, DD-PBE0, HISS, with the search for lower states, in our DFT code (168 atoms): 120 s on one H200.", "single points in HSE06, with the search for lower states, in our DFT code (168 atoms): 39 s on one H200.", "the whole cell's rough r²SCAN force constants, by finite differences, in our DFT code, 14 runs (169 atoms): 122 to 172 s each on one H200.", "r²SCAN saddle search and single point, in our DFT code, 11 runs (169 atoms): 14 to 20 s each on one H200.", "HSE06 saddle search and single point, in our DFT code, 11 runs (169 atoms): 29 to 48 s each on one H200.", "the molecule H₂ in each method, in our DFT code (2 atoms): 179 s on 8 vCPUs (AMD EPYC).", "r²SCAN saddle search and single point, in our DFT code, 2 runs (169 atoms): 326 to 400 s each on 8 vCPUs (Intel Xeon).", "single points in HSE06, DD-PBE0, HISS, with the search for lower states, in our DFT code, 4 runs (169 atoms): 46 to 61 s each on one H100.", "HSE06 saddle search and single point, in our DFT code, 2 runs (169 atoms): 31 to 37 s each on one H100.", "the whole cell's rough r²SCAN force constants, by finite differences, in our DFT code, 2 runs (169 atoms): 143 to 169 s each on one H100.", "r²SCAN force constants by finite differences, in our DFT code, 5 runs (169 atoms): 13 to 23 s each on one H200.", "rough r²SCAN relaxations of a search, in our DFT code, 106 runs (168 to 169 atoms): 113 to 2,966 s each on 4 vCPUs (AMD EPYC, Intel Xeon).", "r²SCAN relaxation and single point, in our DFT code, 3 runs (168 to 169 atoms): 288 to 586 s each on 8 vCPUs (Intel Xeon).", "HSE06 relaxation and single point, in our DFT code, 2 runs (169 atoms): 27 to 37 s each on one H100.", "r²SCAN force constants by finite differences, in our DFT code, 2 runs (169 atoms): 338 to 352 s each on 8 vCPUs (AMD EPYC)."]}